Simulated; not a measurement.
{"formula": "Y2CS", "space_group": "R-3m", "property": "phonon spectrum", "method": {"name": "harmonic phonons by finite displacements in r²SCAN", "program": "The DFT code for the forces and phonopy 4.13 for the interpolation, with our own scripts for the force constants and sums", "known_error": "In our tests of r²SCAN on insulators without moments, the highest optical frequency at Γ, without any longitudinal shift, was typically 1.3% from the measured one (91 crystals) and the entropy at 298 K 1.2% (62), with nine in ten within about 6 and 4%, but one soft polar mode was 30% too low."}, "notes": ["The force constants are from frozen waves at 8 distinct wavevectors, on a superlattice that is at least 14 Å across.", "The sums over the modes are given whether or not the crystal survives to each temperature, and leave out anharmonicity and thermal expansion.", "An instability between the calculated wavevectors could be missed, as could a weak one to a uniform strain.", "The Debye temperature is that of a Debye spectrum with the same mean frequency, and can lie far from the usual one, which rests on the sound waves.", "The dispersion's lines are in the reciprocal axes of the conventional cell, and run from Γ up to the wave that doubles the primitive cell. A point with * is interpolated, which is least sure for the lowest branches, and can make a real mode imaginary. Without the LO–TO splitting, its longitudinal modes may be too low at ζ = 0, and any interpolated point is less sure.", "Wavevectors q are in the reciprocal axes of the conventional cell."], "caution": "Some of these results are doubtful; see the notes after them.", "values": {"has_imaginary_modes": false, "highest_frequency_cm-1": 545, "optical_frequencies_at_gamma_cm-1": [137, 137, 184, 184, 252, 260, 296, 296, 478], "frequencies_at_zone_boundary_cm-1": {"q = (0, 0, 3/2)": [77, 77, 116, 116, 140, 197, 213, 213, 298, 298, 336, 545], "q = (1/2, 0, 1/2)": [125, 144, 147, 179, 194, 220, 229, 265, 287, 326, 393, 515], "q = (0, 1/2, 1)": [132, 139, 146, 147, 185, 217, 254, 255, 276, 323, 384, 509]}, "dispersion_cm-1": {"(ζ, 0, 0)": {"ζ = 0": [0, 0, 0, 137, 137, 184, 184, 252, 260, 296, 296, 478], "ζ = 3/8*": [116, 130, 147, 173, 193, 211, 227, 265, 282, 324, 406, 529], "ζ = 3/4": [95, 96, 137, 148, 171, 212, 218, 249, 261, 320, 460, 483], "ζ = 9/8*": [77, 86, 114, 122, 147, 214, 214, 227, 286, 297, 396, 510], "ζ = 3/2": [132, 139, 146, 147, 185, 217, 254, 255, 276, 323, 384, 509]}, "(ζ, ζ, 0)": {"ζ = 0": [0, 0, 0, 137, 137, 184, 184, 252, 260, 296, 296, 478], "ζ = 1/6*": [104, 105, 150, 159, 178, 213, 231, 263, 266, 344, 434, 502], "ζ = 1/4": [132, 137, 173, 175, 181, 218, 251, 262, 272, 382, 409, 493], "ζ = 1/3*": [143, 149, 158, 182, 202, 211, 260, 266, 269, 376, 451, 452], "ζ = 1/2": [132, 139, 146, 147, 185, 217, 254, 255, 276, 323, 384, 509]}, "(0, 0, ζ)": {"ζ = 0": [0, 0, 0, 137, 137, 184, 184, 252, 260, 296, 296, 478], "ζ = 3/8*": [27, 27, 47, 134, 134, 189, 189, 245, 274, 297, 297, 488], "ζ = 3/4*": [51, 51, 89, 128, 128, 200, 200, 228, 297, 297, 302, 513], "ζ = 9/8*": [69, 69, 120, 120, 124, 209, 209, 209, 298, 298, 327, 536], "ζ = 3/2": [77, 77, 116, 116, 140, 197, 213, 213, 298, 298, 336, 545]}}, "density_of_states": {"bin_width_cm-1": 40, "percent_of_modes": [0, 2, 7, 20, 12, 14, 18, 3, 4, 5, 4, 3, 6, 1]}, "mean_frequency_cm-1": 246, "mean_frequency_by_element_cm-1": {"Y": 165, "C": 407, "S": 246}, "debye_temperature_of_the_mean_frequency_K": 471, "widest_gap_cm-1": 0, "zero_point_energy_meV_per_atom": 45.7, "vibrational_free_energy_meV_per_atom": {"50 K": 46, "100 K": 44, "200 K": 31, "298 K": 10, "600 K": -97, "1000 K": -296}, "vibrational_entropy_J_per_K_mol_atoms": {"50 K": 1.3, "100 K": 6.3, "200 K": 16.9, "298 K": 25.1, "600 K": 41.4, "1000 K": 53.8}, "isochoric_heat_capacity_J_per_K_mol_atoms": {"50 K": 3.6, "100 K": 11.3, "200 K": 19.1, "298 K": 21.9, "600 K": 24.1, "1000 K": 24.6}, "isochoric_specific_heat_at_298_K_J_per_g_K": 0.394, "mean_on_site_force_constant_N_per_m": {"Y": 158, "C": 122, "S": 119}, "rms_displacement_along_one_axis_at_298_K_Å": {"Y": 0.066, "C": 0.078, "S": 0.071}, "rms_displacement_along_one_axis_at_0_K_Å": {"Y": 0.036, "C": 0.061, "S": 0.048}, "rms_displacement_by_axis_at_298_K_Å": {"Y": {"c": 0.064, "perpendicular to c": 0.067}, "C": {"c": 0.077, "perpendicular to c": 0.078}, "S": {"c": 0.069, "perpendicular to c": 0.073}}}, "structure": {"cell": {"a": 3.72, "c": 19.074}, "sites": [["Y", "6c", 0, 0, 0.263], ["C", "3a", 0, 0, 0], ["S", "3b", 0, 0, 0.5]], "relaxed_in": "r²SCAN", "starting_structure": "a calculated one from the Alexandria database"}, "ground_state": {"method": "r²SCAN", "program": "dft", "energy_above_hull_meV_per_atom": 0, "magnetic_order": "none"}, "notes_on_the_results": {"notes": ["With so small a gap the electrons are smeared by 0.15 eV, as a metal's are, which can put some of them across it.", "The band gap in r²SCAN is too small for Born charges, so the LO–TO splitting is left out near Γ, and the top of each band of modes may be too low. So may the highest frequency, and any gap between the bands may be too wide or not be real.", "The zone's boundary is listed only where a wave doubles the cell. The softest mode there has 98% of its kinetic energy on Y, and moves the atoms mostly perpendicular to c. Y moves furthest.", "The spectrum has no gap wider than 6 cm⁻¹.", "The remaining notes are on the crystal's structure and ground state.", "In r²SCAN, a gap as narrow as this crystal's is often half the real one, or less."]}, "run_times": {"this_property": ["r²SCAN single point (4 atoms, 2,048 k-points): 18 s on 4 vCPUs (AMD EPYC).", "r²SCAN single point, 33 runs: from 16 s (4 atoms, 2,048 k-points) to 77 s (16 atoms, 512 k-points) on 16 vCPUs (AMD EPYC), summing to 22 min.", "phonopy, phonon spectrum and thermal properties from given force constants (4 atoms): 2 s on 4 vCPUs (AMD EPYC).", "phonopy, phonon density of states from given force constants (4 atoms): 2 s on 4 vCPUs (AMD EPYC).", "phonopy, phonon dispersion from given force constants (4 atoms): 1 s on 4 vCPUs (AMD EPYC).", "Together these used 5.9 vCPU-hours."]}}